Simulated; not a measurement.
{"title": "Selective deposition: a molecule's loss from a full layer of SiMe₃(NMe₂) [(dimethylamino)trimethylsilane] on bare Ru(10-10), by heat", "notation": "A star marks what is bound to the surface. Where an atom or a bond is called the face's, it may be the layer's.", "scope": "Only a few sorts of loss were searched, and “the by-product” is whatever leaves the layer. The molecule's going back as it came isn't among them. What a scission leaves on the metal wasn't followed further.", "series": [{"series": "Selective deposition: a molecule's loss from a layer of SiMe₃(NMe₂) [(dimethylamino)trimethylsilane] on each surface, by heat", "what_changes": "the surface"}, {"series": "Selective deposition: a molecule's loss from a layer of each inhibitor on bare Ru(10-10), by heat", "what_changes": "the inhibitor"}], "method": {"slab": "The slab was cut from the bulk crystal, with 8 atomic layers. The lowest 4 are held at the bulk's places. It carries a layer of SiC₅H₁₄N from SiMe₃(NMe₂), held by C–Ru and N–Ru bonds (SiMe₃(NMe₂) → SiC₅H₁₄N* + ½ H₂), with 2 in the cell, or 2.2 per nm². Learned potentials proposed that packing, and it's full by our own criterion. For each sort of loss up to three molecules were tried, from the half that the potential finds better held (or the nearest pairs, for a disulfide), and the easiest is given. A weaker one may go sooner, and the last ones later. For this record DFT relaxed all but the 32 held atoms of the slab's 106 (Ru₆₄Si₂C₁₀H₂₈N₂), in a periodic cell of 10.79 by 10.07 Å at 122° (0.92 nm²) that is 30 Å high.", "dft": "Plane-wave PAW DFT, with a cutoff of 510 eV (around which the plane waves fade out), a 3×3 mesh of k-points centred on Γ, Gaussian smearing of 0.2 eV and a dipole correction. Structures were converged on r²SCAN+rVV10's own forces, to 0.03 eV/Å unless a doubt says otherwise, by our optimiser, in which a learned potential only chooses the next point. Each energy is then a single point with a search for lower electronic states, magnetic ones included. That search keeps the slab's magnetic order.", "search_for_reactions": "The sorts of reaction were chosen by rule, from the molecule's groups and the face's sites. Each was searched with the potential PET-MAD (PET-MAD-S 1.6, learned from r²SCAN without spin), with D3(BJ) added, from many conformers at a few sites of each kind, by climbing from half-made bonds and by driving them. DFT followed the likeliest paths of the likeliest sorts, going by their tops and by how firmly their products are held. A product is its own path's, and a lower one may lie at another site. A saddle has a negative curvature in DFT, and was followed down on both sides. No barrier was searched for between the layer and a path's own start. A lower path, or another reaction altogether, may exist.", "warnings": "The optimiser's points go through the program's interface for dynamics, which can warn of a trajectory's energy whenever the search jumps to an unrelated structure. A real change of electronic state at a given structure shows against its single point, and is then listed as a doubt.", "states": "All of these are r²SCAN+rVV10's, unless a key names another method. An atom's number is its place in the cell, and a bonded neighbour is any atom within about 1.3 times the sum of the covalent radii, which at a saddle can be a mere contact. Energies count from the surface before the step, with any arriving gas far away. An imaginary wavenumber is from DFT's curvature along a direction that the optimiser's model gave, so its size is a lower limit. Atoms' moments are Hirshfeld's. The dipole is the whole cell's, and is positive where its positive end is on top. Lists of vibrations hold the other atoms still, and so can give a smaller imaginary one. Positions are those of the molecule and the atoms that hold it, with the vacuum along +z."}, "known_errors": ["This method's transition states missed our check against measurements: r²SCAN+rVV10 put 18 of 19, mostly of small molecules on silicon and metals, lower against the gas than experiments do, and was off by 0.38 eV on average (76% of their mean size, or 3.7 decades in a rate at 250 °C), and rev-vdW-DF2 by 0.30 eV (59%). A second check judged r²SCAN+rVV10's mean errors by pass marks that we fixed beforehand. Its measurements are mostly of small molecules, and its desorptions mostly of weakly bound ones, near 200 K. The 55 free-energy barriers to desorption from metals were 22% off, mostly too high, which passes, but is no better than guessing one value for all (rev-vdW-DF2 was 30% off, mostly too low, and misses). Without Au and Ag r²SCAN+rVV10's error is 32%, which would miss. The 31 on bare oxides and graphite were 18% off, which passes (rev-vdW-DF2 was 29% off, and misses). The 20 prefactors of desorption were 1.5 decades off, mostly too high, which only just passes, but is no better than guessing one value for all. The 16 free-energy barriers to a first reaction on metals were 26% off, mostly too low, which misses (rev-vdW-DF2 was 26% off, mostly too low, and misses). The 14 free-energy barriers to a layer's decomposition on metals were 51% off, mostly too high, which misses, and is no better than guessing one value for all (rev-vdW-DF2 was 50% off, and misses). The worst was four times too high, in a perfect layer that left its fragments no free site, and 3 more layers gave no value. The 10 chances that a precursor reacts at a collision were 4.2 decades off, too high in 8, which misses, and is no better than guessing one value for all (rev-vdW-DF2 was 4.0 decades off, too high in 8, and misses). About half of those references are our estimates from the dose that saturates a face, whereas the calculation is for its best site. The 12 chances that H₂ or CH₄ reacts at a collision with a metal were 1.6 decades off, too high in 12, which passes (rev-vdW-DF2 was 1.0 decades off, too high in 10, and passes). The 43 full layers' densities were 27% off, which misses. On metals the outcome was right for 42 of 43 molecules that react on heating, and 18 of 27 that leave whole, which misses. Another 5 of its slowest cases hadn't ended. No rate was checked for a precursor of Mo, Ru or Hf, on a native oxide, or for any precursor on a layer.", "Outside the rates, energies are electronic ones, extrapolated to no smearing, with no zero-point, thermal or entropy terms and no spin–orbit coupling. They hold for this slab and coverage, and the slab's size wasn't varied for this case.", "The layer is one small, perfect patch, and its neighbours' rearranging adds noise to every energy. A molecule beside a gap, a step or an earlier loss may go much sooner. One that has made further bonds to the face or to its neighbours, which this layer leaves out, may go much later.", "These are calculated steps on ideal slabs, and no forecast of whether or where a film grows, even where the methods agree. A rule that we built on such steps called 22 of 50 published cases of selective deposition rightly (44%), where always saying “no selectivity” gets 25."], "doubts": ["Only the scission of one of each molecule's Si–C bonds was searched. Its other bonds may part far sooner.", "Some of these results are doubtful; see the notes after them."], "reactions": [{"sort": "Si–C scission", "equation": "C₅H₁₄NSi* → CH₂* + C₄H₁₂NSi*", "reacting_bonds": {"where_the_path's_search_began": "with the Si brought to a Ru atom bonded to one C and eight Ru, for the first molecule that was tried", "bonds_to_break": ["Si65–C66"], "pairs_that_the_search_drew_together": ["Si65–Ru62"], "bonds_free_to_break_or_stay": ["N78–Ru64"]}, "outcome": "One saddle was found on the path.", "values": [{"quantity": "energy of the highest saddle, from the surface before it", "eV": {"r²SCAN+rVV10": 0.27, "optB88-vdW": 0.28, "rev-vdW-DF2": 0.23, "RPBE": 0.21}}, {"quantity": "reaction energy with all the products on the surface, from the surface before it", "eV": {"r²SCAN+rVV10": -0.29, "optB88-vdW": -0.24, "rev-vdW-DF2": -0.29, "RPBE": -0.17}}], "notes": ["In optB88-vdW the atoms' moments differ much from r²SCAN+rVV10's in the surface before the step, the saddle and the path's end.", "In rev-vdW-DF2 the atoms' moments differ much from r²SCAN+rVV10's in the surface before the step, the saddle and the path's end.", "In RPBE the atoms' moments differ much from r²SCAN+rVV10's in the surface before the step, the saddle and the path's end."], "states": [{"state": "the path's start", "is": "a minimum", "energy_eV": 0.01, "lengths_Å": {"Si65–C66": 1.84, "Si65–Ru62": 3.32, "N78–Ru64": 2.24}}, {"state": "the saddle", "is": "a saddle", "energy_eV": 0.27, "lengths_Å": {"Si65–C66": 1.98, "Si65–Ru62": 2.79, "N78–Ru64": 2.21}, "imaginary_wavenumber_per_cm": 138, "bonded_neighbours_Å": {"Ru62": "C66 2.12, 8 Ru at 2.60 to 2.68, Si65 2.79", "Ru64": "N78 2.21, 8 Ru at 2.59 to 2.75", "Si65": "C69 1.87, C73 1.88, C66 1.98, N78 1.87, Ru62 2.79", "C66": "H68 1.09, H67 1.10, Si65 1.98, Ru62 2.12, Ru60 2.33", "N78": "C77 1.48, C79 1.48, Si65 1.87, Ru64 2.21"}, "bader_charges_e": {"Ru62": 0.04, "Ru64": 0.15, "Si65": 2.84, "C66": -1.01, "N78": -1.39}, "moments_muB": {"cell": -0.39, "Ru62": 0.14, "Ru64": -0.43, "Si65": 0.0, "C66": 0.0, "N78": 0.0}, "work_function_eV": 3.51, "dipole_e_Å": 0.7, "other_bonds_since_the_reactants": "Ru60–C66 formed"}, {"state": "the path's end", "is": "a minimum", "energy_eV": -0.29, "lengths_Å": {"Si65–C66": 2.72, "Si65–Ru62": 2.42, "N78–Ru64": 2.16}, "bonded_neighbours_Å": {"Ru62": "C66 2.10, Si65 2.42, 8 Ru at 2.63 to 2.85", "Ru64": "N78 2.16, 8 Ru at 2.61 to 2.71", "Si65": "N78 1.86, C69 1.89, C73 1.89, Ru62 2.42", "C66": "H67 1.09, H68 1.10, Ru60 2.02, Ru62 2.10", "N78": "C79 1.47, C77 1.47, Si65 1.86, Ru64 2.16"}, "bader_charges_e": {"Ru62": -0.11, "Ru64": 0.14, "Si65": 2.31, "C66": -0.45, "N78": -1.39}, "moments_muB": {"cell": -0.81, "Ru62": -0.06, "Ru64": -0.26, "Si65": -0.01, "C66": -0.01, "N78": 0.0}, "work_function_eV": 3.65, "dipole_e_Å": 0.62, "other_bonds_since_the_reactants": "Ru60–C66 formed"}], "vibrations_at_its_top": {"method": "r²SCAN+rVV10, harmonic, with imaginary wavenumbers written as negative", "moving_atoms": "C2H5RuSi", "zero_point_energy_less_the_reactants_eV": -0.01, "wavenumbers_per_cm": [3107, 3084, 3062, 3008, 2975, 1449, 1445, 1348, 1264, 883, 806, 777, 734, 680, 635, 554, 501, 440, 330, 259, 232, 203, 201, 191, 158, 142, -103]}, "positions_Å": {"the saddle": "Ru60 0.08 3.18 13.76; Ru62 2.68 3.19 13.71; Ru64 5.36 3.18 13.76; Si65 3.31 2.83 16.41; C66 1.60 3.26 15.53; H67 1.05 2.43 16.00; H68 1.29 4.21 15.97; C69 3.32 1.03 16.92; C73 3.08 3.81 18.00; C77 5.49 4.56 16.42; N78 5.09 3.21 15.96; C79 6.03 2.25 16.56", "the path's end": "Ru60 0.03 3.18 13.77; Ru62 2.73 3.19 13.93; Ru64 5.44 3.18 13.77; Si65 3.83 2.81 16.05; C66 1.23 3.24 15.39; H67 1.12 2.40 16.08; H68 1.16 4.19 15.94; C69 3.66 1.10 16.82; C73 3.39 3.93 17.50; C77 6.17 4.32 16.47; N78 5.67 3.06 15.92; C79 6.52 1.97 16.40"}}], "rates": {"about": "Rates are by transition-state theory, from each named method's energies on r²SCAN+rVV10's structures, with a value for each temperature. The spread is the range of the methods' logarithms. rev-vdW-DF2 and optB88-vdW are close kin, so their agreement shows little. Gases are ideal, with their translation, rigid rotation, symmetry number and spin. Calculated vibrations are r²SCAN+rVV10's harmonic ones, of the whole molecule and of the surface's light atoms that it engages. A small imaginary one counts as real, and any under 50 cm⁻¹ is raised to that. Estimated vibrations come from a rule of ours, which turns a gas's rigid motions into soft vibrations and is fitted to calculated ones, so their prefactors are only typical ones. On 919 calculated states, most of them outside that fit, it misses the free energy's thermal part by 12% on average (about 13-fold in a rate at 280 °C), and by far more with bulky ligands, so it's shifted to match a like calculated state where there is one. “At once” marks a constant over kT/h, about 10¹³ s⁻¹, where this theory fails and no spread is given. A reaction's rate is how fast an unreacted site is converted for good, if that were its only reaction. A product can fall back until its by-product leaves, or until a further step uses it up, which is assumed to take a second. Only the time that a site spends unreacted is counted, so a rate can exceed that step's. Tunnelling, other conformers and a weakly bound molecule's free gliding are left out, so the spread isn't the whole error. These are single steps on an ideal face, and not rates of growth.", "celsius": [150, 250, 350, 450], "reactions": [{"equation": "C₅H₁₄NSi* → CH₂* + C₄H₁₂NSi*", "note": "By r²SCAN+rVV10 at 150 °C its product mostly falls back, so its rate rests on the assumed further step, and would be higher if that is quicker, as when its parts move apart on the metal or one of them desorbs.", "vibrations": "calculated and estimated", "over_its_transition_state": {"log10_prefactor_per_second_at_250_C": 12.5, "arrhenius_activation_energy_eV_at_250_C": {"r²SCAN+rVV10": 0.27, "rev-vdW-DF2": 0.23, "optB88-vdW": 0.27}, "log10_rate_constant_per_second": {"r²SCAN+rVV10": [9.3, 9.9, 10.3, 10.6], "rev-vdW-DF2": [9.8, 10.3, 10.6, 10.9], "optB88-vdW": [9.2, 9.8, 10.3, 10.6], "spread": [0.6, 0.5, 0.3, 0.3]}}, "log10_reverse_rate_constant_per_second": {"r²SCAN+rVV10": [6.3, 7.6, 8.6, 9.3], "rev-vdW-DF2": [6.7, 8.0, 8.8, 9.5], "optB88-vdW": [6.8, 8.1, 9.0, 9.6], "spread": [0.5, 0.5, 0.4, 0.3]}, "log10_rate_of_first_reaching_its_product_per_site_per_second": {"r²SCAN+rVV10": [9.3, 9.9, 10.3, 10.6], "rev-vdW-DF2": [9.8, 10.3, 10.6, 10.9], "optB88-vdW": [9.2, 9.8, 10.3, 10.6], "spread": [0.6, 0.5, 0.3, 0.3]}, "log10_rate_per_site_per_second": {"r²SCAN+rVV10": [3.0, 2.3, 1.7, 1.3], "rev-vdW-DF2": [3.1, 2.3, 1.8, 1.4], "optB88-vdW": [2.4, 1.8, 1.3, 1.0], "spread": [0.7, 0.5, 0.5, 0.4]}}]}, "notes_on_the_results": {"doubts": ["In r²SCAN+rVV10 this slab is slightly lower with weak magnetic moments, which are probably an artefact of the functional.", "In C₅H₁₄NSi* → CH₂* + C₄H₁₂NSi* nothing was followed to the gas. Its products lie where the path ended, which may be far above their lowest places. So the molecule may decompose nearly as fast as it crosses that top."]}, "run_times": ["r²SCAN+rVV10 relaxation, with the learned potential PET-MAD choosing the steps, 2 runs (106 atoms): 2,032 to 6,293 s each on 32 vCPUs (Intel Xeon).", "r²SCAN+rVV10 single point, with a search for lower electronic states, 5 runs (106 atoms): 349 to 2,016 s each on 32 vCPUs (AMD EPYC, Intel Xeon).", "search for the step's paths with the learned potential PET-MAD and D3(BJ) (106 atoms): 1,588 s on 32 vCPUs (Intel Xeon).", "r²SCAN+rVV10 search for saddles and their ends in the DFT code, with the learned potential PET-MAD choosing the steps (106 atoms): 10,025 s on 32 vCPUs (Intel Xeon).", "rev-vdW-DF2 single point, with a search for lower electronic states (106 atoms): 449 s on 32 vCPUs (Intel Xeon).", "optB88-vdW single point, with a search for lower electronic states (106 atoms): 175 s on 32 vCPUs (AMD EPYC).", "RPBE single point, with a search for lower electronic states (106 atoms): 188 s on 32 vCPUs (AMD EPYC).", "rev-vdW-DF2 single points on 2 structures in the DFT code, with a search for lower electronic states (106 atoms): 901 s on 32 vCPUs (Intel Xeon).", "optB88-vdW single points on 2 structures in the DFT code, with a search for lower electronic states (106 atoms): 422 s on 32 vCPUs (AMD EPYC).", "RPBE single points on 2 structures in the DFT code, with a search for lower electronic states (106 atoms): 635 s on 32 vCPUs (AMD EPYC).", "r²SCAN+rVV10 force constants by finite differences in the DFT code, 2 runs (106 atoms): 2,985 to 6,242 s each on 32 vCPUs (AMD EPYC, Intel Xeon)."]}